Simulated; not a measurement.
{"formula": "NaLiGeSe3", "space_group": "Cmcm", "property": "band gap", "method": {"name": "HSE06, without phonons or spin–orbit coupling, but for the values that name the coupling", "program": "dft", "known_error": "In our tests on 27 semiconductors to which it gave under 1 eV, HSE06 missed the measured gap by 0.2 eV on average."}, "notes": ["Coordinates of k are in the reciprocal axes of the conventional cell."], "values": {"band_gap_eV": 0.85, "gap_type": "indirect", "valence_top_at": "zone-boundary point k = (0, 1, 0)", "conduction_bottom_at": "Γ", "least_direct_gap_eV": 1.09, "least_direct_gap_at": "Γ", "band_gap_with_spin_orbit_eV": 0.86}, "structure": {"cell": {"a": 3.807, "b": 13.546, "c": 10.833}, "sites": [["Na", "4c", 0, 0.2421, 0.25], ["Li", "4a", 0, 0, 0], ["Ge", "4c", 0, 0.5414, 0.25], ["Se", "4c", 0, 0.9241, 0.25], ["Se", "8f", 0, 0.3654, 0.5739]], "relaxed_in": "r²SCAN+rVV10", "starting_structure": "a calculated one from the Alexandria database"}, "ground_state": {"method": "r²SCAN+rVV10", "program": "dft", "energy_above_hull_meV_per_atom": 53, "band_gap_eV": 0.34, "magnetic_order": "none"}, "notes_on_the_results": {"notes": ["The gap with spin–orbit coupling is HSE06's, plus the 0.01 eV that the coupling adds to the gap in r²SCAN on this structure."]}, "run_times": {"this_property": ["HSE06 single point with band energies (12 atoms, 81 k-points, bands at 3 k-points): 37 s on 16 vCPUs (Intel Xeon).", "r²SCAN single point, 2 runs (12 atoms): 14 s (48 k-points) and 27 s (180 k-points) on 4 vCPUs (Intel Xeon).", "r²SCAN single point with band energies (12 atoms, 96 k-points, bands at 99 k-points): 14 s on 16 vCPUs (Intel Xeon).", "r²SCAN single point with band energies (12 atoms, 96 k-points, bands at 8 k-points): 19 s on 4 vCPUs (Intel Xeon).", "r²SCAN+SOC single point with band energies (12 atoms, 81 k-points, with a search for the band edges over many further k-points): 27 s on 16 vCPUs (Intel Xeon).", "Together these used 25 vCPU-minutes.", "Of these, the runs added for a study of the band edges with spin–orbit coupling (methods run: r²SCAN, r²SCAN+SOC) used 15 vCPU-minutes.", "A calculation may also rest on runs that weren't added for it."]}}